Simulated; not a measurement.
{"formula": "MoO3", "space_group": "Pnma", "property": "a dopant's or impurity's charge states, levels and formation energy", "of": {"defect": "Pb on Mo's site"}, "series": ["Guests on Mo's site in MoO3 (Pnma)", "Pb on Mo's site in different crystals"], "results": {"r²SCAN+rVV10": {"method": {"name": "r²SCAN+rVV10 supercell at one k-point, searched from several starting structures in PBEsol, corrected for its size, and set against HSE06's band edges, with the energies of the states that are stable or nearly so from a larger supercell of 256 atoms", "program": "VASP 6.6.1 for the supercells and the alignment of the band edges, and our DFT code for the host's permittivities, gap in HSE06 and competing phases, with our own scripts for the search, the relaxations and the size correction", "known_error": "As it's run here, against 16 measured levels of s and p elements on a site (12 in Si or Ge), this method was 0.09 eV off on average, or 7% of the gap (34% at worst), where guessing mid-gap is 31% off. That passed our mark. It gave no value for 2 more. The tests of the method as it's run here weren't blind: the calculation, and our rules for which values count, were refined after results on those cases had been seen, though nothing was fitted to them. Formation energies were checked only for 8 interstitial 3d metals in Si, and were 0.43 eV (16%) from measured ones on average, and mostly too low.", "formation_energies": "They are VASP's, all lowered by 0.23 eV, which is our DFT code's difference from it on single points at a charge of 0, each with its own elements. That is because VASP's PAW files here are lighter. At a charge of +3 the shifted energy still lies about 0.14 eV above our DFT code's."}, "values": {"host_band_gap_in_HSE06_eV": 3.25, "stable_charges": null, "transition_levels": [{"charges": "+2/0", "above_valence_band_eV": 0.77, "below_conduction_band_eV": 2.48}, {"charges": "0/-1", "above_valence_band_eV": 2.21, "below_conduction_band_eV": 1.04}, {"charges": "-1/-2", "above_valence_band_eV": null, "below_conduction_band_eV": null}, {"charges": "-2/-4", "above_valence_band_eV": null, "below_conduction_band_eV": null}], "formation_energy_with_fermi_level_at_valence_band_top_eV": {"+2": 2.53, "+1": 3.42, "0": 4.08, "-1": 6.29, "-2": null, "-3": 11.7, "-4": 13.92}, "formation_energy_with_fermi_level_in_mid_gap_eV": 4.08, "growth_for_these_energies": {"favours_the_defect": "most", "chemical_potentials_from_elements_at_0_K_eV": {"Pb": -2.62, "Mo": -4.98}, "in_equilibrium_with": ["O₂ gas at 1000 K and 1 bar", "solid PbMoO₄ from the Materials Project"]}, "unpaired_electrons": {"+2": 2, "0": 2, "-1": 1, "-2": 0, "-4": 0}, "capture_of_a_carrier": {"charge_before": -1, "captures": "hole", "zero_phonon_line_eV": 2.21, "relaxation_energy_eV": 1.05, "mean_phonon_energy_meV": null, "huang_rhys_factor": null, "classical_barrier_to_nonradiative_capture_eV": 0.33, "emission_peak_if_radiative_eV": 1.17, "emission_width_at_300_K_eV": null}}, "bader_charges": {"method": "Bader's partition of r²SCAN+rVV10's density in our DFT code, on VASP's structures and spins, in units of e. They are usually much smaller than formal charges.", "by_the_cell's_charge": {"+3": {"guest": 1.99, "atom_that_it_replaces": 2.81, "nearest_neighbours": [{"element": "O", "count": 5, "mean_charge": -0.81, "in_the_perfect_crystal": -0.9}]}, "+2": {"guest": 1.58, "atom_that_it_replaces": 2.81, "nearest_neighbours": [{"element": "O", "count": 5, "mean_charge": -0.77, "in_the_perfect_crystal": -0.9}]}, "0": {"guest": 1.56, "atom_that_it_replaces": 2.81, "nearest_neighbours": [{"element": "O", "count": 6, "mean_charge": -0.82, "in_the_perfect_crystal": -0.9}]}, "−1": {"guest": 1.54, "atom_that_it_replaces": 2.81, "nearest_neighbours": [{"element": "O", "count": 5, "mean_charge": -0.75, "in_the_perfect_crystal": -0.98}]}, "−4": {"guest": 1.55, "atom_that_it_replaces": 2.81, "nearest_neighbours": [{"element": "O", "count": 5, "mean_charge": -1.03, "in_the_perfect_crystal": -0.98}]}}}, "second_code": {"method": "Our DFT code repeated the stable states in r²SCAN+rVV10 as single points on VASP's structures and spins, with its own PAW files and its own energies of the elements. It then searched each for a lower electronic state, with the spin free and the atoms held. The structures, the band edges, any change in a larger supercell and any hydrogen-like estimate are taken from the first calculation, so those aren't checked.", "levels_above_valence_band": {"(+2/0)": {"VASP_eV": 0.77, "dft_eV": 0.82, "difference_as_percent_of_the_gap": 1.5}, "(0/−1)": {"VASP_eV": 2.21, "dft_eV": 2.28, "difference_as_percent_of_the_gap": 2.0}}, "formation_energy_from_the_elements_in_mid_gap": {"VASP_eV": 6.67, "dft_eV": 6.44, "difference_as_percent": -3.4}, "search_by_charge": {"+3": "It found no state more than 0.05 eV lower.", "+2": "It found no state more than 0.05 eV lower.", "0": "It found no state more than 0.05 eV lower.", "−1": "It found no state more than 0.05 eV lower.", "−4": "It found no state more than 0.05 eV lower."}}}, "HSE06": {"method": {"name": "HSE06 supercell at one k-point, with the atoms relaxed from where r²SCAN+rVV10 left them after a search in PBEsol, and also from where the other hybrid did, and from its own state with a further hole, and corrected for its size, with r²SCAN+rVV10's changes of energy in a larger supercell of 256 atoms", "program": "Our DFT code, after the semilocal runs in VASP 6.6.1, with our own scripts for the search, the relaxations and the size correction", "known_error": "As it's run here, against 18 measured levels of s and p elements on a site (13 in Si or Ge), this method was 0.08 eV off on average, or 9% of the gap (36% at worst), and mostly too high, where guessing mid-gap is 32% off. That passed our mark. The tests of the method as it's run here weren't blind: the calculation, and our rules for which values count, were refined after results on those cases had been seen, though nothing was fitted to them."}, "values": {"host_band_gap_eV": 3.52, "stable_charges": null, "transition_levels": [{"charges": "+2/0", "above_valence_band_eV": 1.09, "below_conduction_band_eV": 2.43}, {"charges": "0/-1", "above_valence_band_eV": 2.4, "below_conduction_band_eV": 1.12}, {"charges": "-1/-4", "above_valence_band_eV": null, "below_conduction_band_eV": null}]}}, "DD-RSH-CAM": {"method": {"name": "DD-RSH-CAM supercell at one k-point, with the atoms relaxed from where r²SCAN+rVV10 left them after a search in PBEsol, and also from where the other hybrid did, and from its own state with a further hole, and corrected for its size, with r²SCAN+rVV10's changes of energy in a larger supercell of 256 atoms", "program": "Our DFT code, after the semilocal runs in VASP 6.6.1, with our own scripts for the search, the relaxations and the size correction", "known_error": "As it's run here, against 16 measured levels of s and p elements on a site (13 in Si or Ge), this method was 0.10 eV off on average, or 10% of the gap (42% at worst), and mostly too high, where guessing mid-gap is 31% off. That passed our mark. It gave no value for 2 more. The tests of the method as it's run here weren't blind: the calculation, and our rules for which values count, were refined after results on those cases had been seen, though nothing was fitted to them."}, "values": {"host_band_gap_eV": 4.65, "stable_charges": null, "transition_levels": [{"charges": "+2/+1", "above_valence_band_eV": 1.87, "below_conduction_band_eV": 2.79}, {"charges": "+1/0", "above_valence_band_eV": 1.93, "below_conduction_band_eV": 2.72}, {"charges": "0/-1", "above_valence_band_eV": 3.32, "below_conduction_band_eV": 1.33}, {"charges": "-1/-4", "above_valence_band_eV": null, "below_conduction_band_eV": null}], "capture_of_a_carrier": {"charge_before": 1, "captures": "electron", "zero_phonon_line_eV": 2.72, "relaxation_energy_eV": 1.42, "mean_phonon_energy_meV": 59, "huang_rhys_factor": null, "classical_barrier_to_nonradiative_capture_eV": 0.3, "emission_peak_if_radiative_eV": 1.3, "emission_width_at_300_K_eV": 0.75}}}}, "agreement": "This defect has no settled list of stable charges in r²SCAN+rVV10, HSE06 or DD-RSH-CAM, so the functionals aren't compared on those, or on whether it has donor or acceptor levels. Of the levels that can be compared, (+2/0) differs most: r²SCAN+rVV10 and HSE06 put it 24% and 31% of the way up their gaps, and differ by 7% of the gap. Levels that aren't settled in r²SCAN+rVV10, HSE06 and DD-RSH-CAM are left out of this comparison, and may differ more. These results aren't independent: the hybrids start from r²SCAN+rVV10's structures and spins, from each other's, or from their own with a further hole, and try no other charge, and r²SCAN+rVV10 takes HSE06's band edges. At a charge of +4 the two hybrids ended in different structures. Each tried the other's only where its notes say so, and no value of r²SCAN+rVV10's comes from either. At a charge of +1 their spins differ, with a net moment of 1 μB in r²SCAN+rVV10, 3 μB in HSE06 and 3 μB in DD-RSH-CAM.", "formation_energy_from_the_elements_in_mid_gap": {"about": "The guest comes from its element at 0 K, and any atom that it replaces returns to its own, so no compound limits their chemical potentials. The Fermi level is in the middle of HSE06's gap, and each method has its own lowest charge there. The elements have r²SCAN's structures and magnetic orders in each method, but for weak moments and moves worth under 0.05 eV, and any change that r²SCAN found in a larger supercell is added in each, unless the notes on HSE06 say otherwise. Unless it's noted otherwise, the r²SCAN and rev-vdW-DF2 values are VASP's, shifted by our DFT code's difference from it on single points in r²SCAN. The HSE06 value comes from the same code and supercells as its levels, with no dispersion forces. The rev-vdW-DF2 value comes from single points in VASP on r²SCAN's structures and spins, at each charge within 0.5 eV of the lowest in r²SCAN. HSE06's and rev-vdW-DF2's formation energies haven't been checked against measurements. The shift of VASP's values is 0.23 eV downwards.", "r²SCAN+rVV10": {"program": "VASP, shifted towards our DFT code", "charge": 0, "energy_eV": 6.44}, "HSE06": {"no_value": "It isn't settled in this method."}, "rev-vdW-DF2": {"program": "VASP, shifted towards our DFT code", "charge": 0, "energy_eV": 6.38}, "agreement": {"on_the_sign": "they agree", "spread_eV": 0.06, "spread_as_percent_of_the_mean_size": 1}}, "explaining_quantities": {"about": "These are for the first supercell, and the charges that came out stable, except those whose energy is only an estimate. Each functional relaxes from the last one's structure, and stops once it's predicted to gain under 8 meV more (16 in r²SCAN, after its first step), so distances may be a few hundredths of an Å off its own minimum, or still the last one's. One k-point can split bonds that should be equal, by as much as 6% for a soft centre in a narrow gap, and so a splitting of that size doesn't show a real distortion. A guest's move off its site may be false too. Orbitals are Kohn–Sham ones at the supercell's one k-point, which misses the band edges, and count from that functional's own valence-band top with no correction for the cell's charge, so they aren't transition levels. The nearest atoms needn't all be bonded.", "host_band_edges_on_r²SCAN+rVV10's_structure_with_the_mean_potentials_aligned": {"r²SCAN+rVV10": {"valence_band_top_eV": 0.0, "conduction_band_bottom_eV": 2.3}, "HSE06": {"valence_band_top_eV": -0.65, "conduction_band_bottom_eV": 2.59}}, "host_static_permittivity_in_r²SCAN_principal_values": [6.6, 11.2, 29.5], "r²SCAN+rVV10": {"moments_and_shares": "within VASP's atomic spheres", "nearest_atoms_of_the_replaced_atom_Å": {"O": [1.67, 1.74, 1.94, 1.94]}, "by_charge": {"+3": {"is_settled": false, "nearest_atoms_Å": {"O": [2.1, 2.19, 2.22, 2.25, 2.4]}, "guest_off_its_site_Å": 1.26, "largest_move_of_a_host_atom_Å": 2.24, "the_cell's_moment_μB": 1, "moment_on_the_guest_μB": -0.03, "highest_filled_orbital": {"eV": 0.23, "percent_on_the_guest": 0}, "lowest_empty_orbital": {"eV": 0.9, "percent_on_the_guest": 12}}, "+2": {"is_settled": false, "nearest_atoms_Å": {"O": [2.25, 2.39, 2.43, 2.54, 2.66, 2.78]}, "guest_off_its_site_Å": 1.34, "largest_move_of_a_host_atom_Å": 2.27, "the_cell's_moment_μB": 2, "moment_on_the_guest_μB": 0.04, "highest_filled_orbital": {"eV": 0.44, "percent_on_the_guest": 2}, "lowest_empty_orbital": {"eV": 1.18, "percent_on_the_guest": 1}}, "0": {"is_settled": false, "nearest_atoms_Å": {"O": [2.21, 2.49, 2.5, 2.54, 2.62, 2.62]}, "guest_off_its_site_Å": 1.21, "largest_move_of_a_host_atom_Å": 2.48, "the_cell's_moment_μB": 2, "moment_on_the_guest_μB": 0.01, "highest_filled_orbital": {"eV": 0.25, "percent_on_the_guest": 0}, "lowest_empty_orbital": {"eV": 1.61, "percent_on_the_guest": 2}}, "-1": {"is_settled": false, "nearest_atoms_Å": {"O": [2.28, 2.43, 2.43, 2.44, 2.44, 2.82, 2.83]}, "guest_off_its_site_Å": 0.98, "largest_move_of_a_host_atom_Å": 2.5, "the_cell's_moment_μB": 1, "moment_on_the_guest_μB": -0.01, "highest_filled_orbital": {"eV": 1.4, "percent_on_the_guest": 2}, "lowest_empty_orbital": {"eV": 2.27, "percent_on_the_guest": 0}}, "-4": {"is_settled": false, "nearest_atoms_Å": {"O": [2.36, 2.38, 2.39, 2.44, 2.53, 2.92, 2.92]}, "guest_off_its_site_Å": 0.75, "largest_move_of_a_host_atom_Å": 1.77, "the_cell's_moment_μB": 0, "highest_filled_orbital": {"eV": 0.82, "percent_on_the_guest": 22}, "lowest_empty_orbital": {"eV": 2.31, "percent_on_the_guest": 0}}}}, "HSE06": {"moments_and_shares": "Hirshfeld's and Voronoi's, in our DFT code", "nearest_atoms_of_the_replaced_atom_Å": {"O": [1.65, 1.72, 1.94, 1.93]}, "by_charge": {"+4": {"is_settled": false, "nearest_atoms_Å": {"O": [2.04, 2.11, 2.16, 2.22, 2.25]}, "guest_off_its_site_Å": 1.56, "largest_move_of_a_host_atom_Å": 2.28, "the_cell's_moment_μB": 2, "moment_on_the_guest_μB": -0.01, "highest_filled_orbital": {"eV": 0.21, "percent_on_the_guest": 0}, "lowest_empty_orbital": {"eV": 2.29, "percent_on_the_guest": 21}}, "+2": {"is_settled": false, "nearest_atoms_Å": {"O": [2.23, 2.37, 2.45, 2.52, 2.68]}, "guest_off_its_site_Å": 1.4, "largest_move_of_a_host_atom_Å": 2.36, "the_cell's_moment_μB": 2, "moment_on_the_guest_μB": 0.04, "highest_filled_orbital": {"eV": 0.53, "percent_on_the_guest": 4}, "lowest_empty_orbital": {"eV": 2.7, "percent_on_the_guest": 1}}, "0": {"is_settled": false, "nearest_atoms_Å": {"O": [2.19, 2.5, 2.51, 2.58, 2.61, 2.61]}, "guest_off_its_site_Å": 1.26, "largest_move_of_a_host_atom_Å": 2.45, "the_cell's_moment_μB": 2, "moment_on_the_guest_μB": 0.02, "highest_filled_orbital": {"eV": 0.26, "percent_on_the_guest": 0}, "lowest_empty_orbital": {"eV": 3.28, "percent_on_the_guest": 2}}, "-1": {"is_settled": false, "nearest_atoms_Å": {"O": [2.27, 2.39, 2.42, 2.42, 2.43]}, "guest_off_its_site_Å": 0.96, "largest_move_of_a_host_atom_Å": 2.51, "the_cell's_moment_μB": 1, "moment_on_the_guest_μB": 0.0, "highest_filled_orbital": {"eV": 1.44, "percent_on_the_guest": 2}, "lowest_empty_orbital": {"eV": 3.45, "percent_on_the_guest": 0}}, "-4": {"is_settled": false, "nearest_atoms_Å": {"O": [2.37, 2.38, 2.38, 2.46, 2.57, 2.96, 2.96]}, "guest_off_its_site_Å": 0.75, "largest_move_of_a_host_atom_Å": 1.81, "the_cell's_moment_μB": 0, "highest_filled_orbital": {"eV": 0.97, "percent_on_the_guest": 22}, "lowest_empty_orbital": {"eV": 3.5, "percent_on_the_guest": 0}}}}, "DD-RSH-CAM": {"moments_and_shares": "Hirshfeld's and Voronoi's, in our DFT code", "nearest_atoms_of_the_replaced_atom_Å": {"O": [1.63, 1.7, 1.93, 1.93]}, "by_charge": {"+4": {"is_settled": false, "nearest_atoms_Å": {"O": [2.04, 2.1, 2.17, 2.24, 2.25, 2.28]}, "guest_off_its_site_Å": 1.68, "largest_move_of_a_host_atom_Å": 2.37, "the_cell's_moment_μB": 2, "moment_on_the_guest_μB": -0.02, "highest_filled_orbital": {"eV": 0.21, "percent_on_the_guest": 5}, "lowest_empty_orbital": {"eV": 3.56, "percent_on_the_guest": 28}}, "+2": {"is_settled": false, "nearest_atoms_Å": {"O": [2.22, 2.36, 2.49, 2.52, 2.72, 2.75]}, "guest_off_its_site_Å": 1.44, "largest_move_of_a_host_atom_Å": 2.42, "the_cell's_moment_μB": 2, "moment_on_the_guest_μB": 0.03, "highest_filled_orbital": {"eV": 0.58, "percent_on_the_guest": 6}, "lowest_empty_orbital": {"eV": 4.18, "percent_on_the_guest": 0}}, "+1": {"is_settled": false, "nearest_atoms_Å": {"O": [2.22, 2.4, 2.42, 2.64, 2.72]}, "guest_off_its_site_Å": 1.46, "largest_move_of_a_host_atom_Å": 2.39, "the_cell's_moment_μB": 3, "moment_on_the_guest_μB": 0.01, "highest_filled_orbital": {"eV": 0.13, "percent_on_the_guest": 22}, "lowest_empty_orbital": {"eV": 3.97, "percent_on_the_guest": 0}}, "0": {"is_settled": false, "nearest_atoms_Å": {"O": [2.17, 2.51, 2.51, 2.6, 2.64, 2.64]}, "guest_off_its_site_Å": 1.28, "largest_move_of_a_host_atom_Å": 2.45, "the_cell's_moment_μB": 2, "moment_on_the_guest_μB": 0.01, "highest_filled_orbital": {"eV": 0.35, "percent_on_the_guest": 23}, "lowest_empty_orbital": {"eV": 4.61, "percent_on_the_guest": 0}}, "-1": {"is_settled": false, "nearest_atoms_Å": {"O": [2.26, 2.36, 2.42, 2.42, 2.45]}, "guest_off_its_site_Å": 0.95, "largest_move_of_a_host_atom_Å": 2.52, "the_cell's_moment_μB": 1, "moment_on_the_guest_μB": -0.01, "highest_filled_orbital": {"eV": 1.58, "percent_on_the_guest": 2}, "lowest_empty_orbital": {"eV": 4.56, "percent_on_the_guest": 0}}, "-4": {"is_settled": false, "nearest_atoms_Å": {"O": [2.34, 2.37, 2.37, 2.48, 2.63]}, "guest_off_its_site_Å": 0.73, "largest_move_of_a_host_atom_Å": 1.85, "the_cell's_moment_μB": 0, "highest_filled_orbital": {"eV": 1.2, "percent_on_the_guest": 26}, "lowest_empty_orbital": {"eV": 4.65, "percent_on_the_guest": 0}}}}}, "structure": {"host": {"relaxed_in": "r²SCAN+rVV10", "relaxed_by": "our DFT code", "cell": {"a": 13.764, "b": 3.678, "c": 3.904}, "sites": [["Mo", "4c", 0.1049, 0.25, 0.0773], ["O", "4c", 0.0888, 0.25, 0.5205], ["O", "4c", 0.2256, 0.25, 0.034], ["O", "4c", 0.4338, 0.25, 0.4997]], "starting_structure": "a measured one from the Crystallography Open Database"}, "defect_in_r²SCAN+rVV10": {"supercell_vectors_Å": [[0.0, 7.357, -7.807], [0.0, -7.357, -7.807], [-13.764, 0.0, 0.0]], "the_16_nearest_atoms_from_the_guest_by_charge_Å": {"+3, not settled": [["O", -1.6, -1.34, 0.2], ["O", -0.96, 1.68, 1.02], ["O", -1.17, 0.57, -1.79], ["O", 1.34, -0.97, -1.53], ["O", 1.39, -0.89, 1.74], ["O", 1.37, 1.73, -1.59], ["O", -1.61, 2.43, 0.09], ["O", 0.57, -3.04, 0.23], ["Mo", -1.09, -3.15, 0.44], ["O", 1.45, 2.39, 2.06], ["O", 3.41, -1.16, 0.08], ["Mo", 3.08, -1.22, -1.6], ["O", -3.65, 0.6, 0.09], ["O", 1.26, 3.04, -1.71], ["Mo", -1.05, 0.6, -3.55], ["O", -1.25, -3.11, -1.8]], "+2, not settled": [["O", -1.85, -1.27, 0.06], ["O", -1.27, 0.61, -1.93], ["O", -1.27, 1.82, 1.0], ["O", 1.28, -1.06, -1.92], ["O", 1.31, -1.15, 2.01], ["O", 1.27, 1.73, -1.78], ["O", 0.37, -2.84, 0.08], ["O", -1.79, 2.51, -0.01], ["Mo", -1.3, -3.02, 0.31], ["O", 1.33, 2.39, 1.86], ["O", 3.11, -1.15, -0.02], ["Mo", 2.96, -1.21, -1.75], ["O", 0.23, 0.65, 3.66], ["O", 1.16, 3.04, -1.81], ["O", -3.83, 0.67, -0.05], ["O", -1.42, -3.06, -1.94]], "0, not settled": [["O", -1.39, 0.0, -1.72], ["O", -1.61, -1.88, 0.26], ["O", -1.61, 1.89, 0.25], ["O", -0.96, 0.0, 2.35], ["O", 1.31, 1.69, -1.51], ["O", 1.31, -1.69, -1.51], ["O", -2.14, 0.01, 1.98], ["O", 1.32, 1.69, 2.27], ["O", 1.32, -1.69, 2.28], ["O", 0.6, 0.0, -3.52], ["Mo", -1.07, 0.01, -3.43], ["O", 0.57, -3.59, 0.38], ["O", 0.57, 3.61, 0.38], ["O", 3.21, -1.79, 0.33], ["O", 3.22, 1.8, 0.33], ["O", -3.71, 0.0, 0.18]], "-1, not settled": [["O", -1.25, 0.0, -1.91], ["O", -1.73, 0.0, 1.71], ["O", -0.56, 0.0, 2.37], ["O", -1.48, 1.94, 0.05], ["O", -1.48, -1.95, 0.05], ["O", 1.48, 1.73, -1.67], ["O", 1.48, -1.73, -1.68], ["O", 1.5, 1.77, 2.14], ["O", 1.5, -1.77, 2.14], ["O", -3.52, 0.0, 0.02], ["O", 0.74, -3.6, 0.22], ["O", 0.75, 3.61, 0.22], ["Mo", -0.91, 0.0, -3.61], ["O", 0.77, 0.0, -3.67], ["Mo", -0.93, 3.64, 0.42], ["Mo", -0.93, -3.64, 0.42]], "-4, not settled": [["O", -0.96, -0.05, 2.16], ["O", -1.39, 1.92, -0.15], ["O", -1.37, -1.94, -0.17], ["O", -0.94, 0.0, -2.25], ["O", 2.16, -0.02, -1.3], ["O", 1.65, 1.64, 1.76], ["O", 1.65, -1.66, 1.75], ["O", -3.26, -0.01, -0.16], ["O", 1.58, 2.19, -2.06], ["O", 1.58, -2.26, -2.04], ["O", 0.86, 3.62, 0.07], ["Mo", -0.82, 3.65, 0.16], ["Mo", -0.81, -3.66, 0.16], ["O", 0.86, -3.66, 0.08], ["Mo", -0.69, -0.01, 3.9], ["Mo", 3.13, -1.64, -1.83]]}}}, "notes": {"on all the methods": ["Charges from +4 to −4 were calculated, in a supercell of 128 atoms whose images lie 10.7 Å apart. There, at one mean-value k-point, away from Γ, VASP relaxed 174 defect structures with PBEsol, and then, with r²SCAN+rVV10, the best at each charge that the defect held. A relaxation stops, often at its first step in the second functional, once it is predicted to gain under 4 meV more in the first or 8 meV in the second (16 after its first step), and that gain is counted. One that runs out of steps may have up to 50 meV left. The size correction (after Kumagai and Oba) uses a static permittivity of 7 to 29 by axis. Of the structures in PBEsol, 100 began from random distortions, at charges of +4, +3, +2, +1, 0, −1, −2, −3 and −4, and 37 of these came to no usable end. Where PBEsol left other forms near the best there, the lowest few were relaxed in r²SCAN+rVV10 too. Last, seven in PBEsol began from the best structure of a nearby charge. That stage found no clearly lower state that is counted.", "Spin–orbit coupling is left out, and could move a level in the 6p shell of Pb by half an eV or more, though hardly one in its 6s shell.", "Only the nearest neighbours are listed, so longer bonds may be left out.", "Every value leaves out spin–orbit coupling, which in r²SCAN+rVV10 hardly changes the host's gap.", "The host was relaxed with its symmetry kept. On a coarser k-mesh that both codes took, VASP's gap with the supercell's PAW files differs from our DFT code's in HSE06 by −0.014 eV (−0.4%), and in DD-RSH-CAM by −0.025 eV (−0.6%).", "DD-RSH-CAM's share of exact exchange comes from the electronic permittivity in r²SCAN, and wasn't made self-consistent. Fitted to the screening in the random-phase approximation on r²SCAN's bands, its inverse range is 1.38 Å⁻¹.", "The search can still miss a lower structure. In 91 settled defects of a random sample, twelve further random starting structures at each charge that they held lowered the least energy at some Fermi level by over 0.1 eV in 11, in r²SCAN's first supercell. The median of those falls was 0.4 eV (17% of the gap), and the largest 1.9 eV. Counting unstable charges too, 27 of 424 states fell by over 0.1 eV. This record's values include no such further random structures.", "To scale any error here, 0.1 eV is 3.1% of this crystal's gap in HSE06. The tests and other runs of ours that the methods' notes cite mostly used earlier builds of the programs."], "on r²SCAN+rVV10": ["Aligned by the mean electrostatic potential, HSE06's valence-band top lies 0.66 eV below r²SCAN+rVV10's, and its conduction-band bottom 0.29 eV above r²SCAN+rVV10's, whose gap is 2.30 eV with the supercell's settings. Unless it is said below, a deep level stays put while those edges move, so its depth changes by that edge's shift.", "With r²SCAN+rVV10, VASP also relaxed the states that are stable or nearly so in a larger supercell, of 256 atoms whose images lie 15.6 Å apart, and corrected them likewise. That changed their energies by +0.26 eV at +3, +0.10 eV at +2, +0.04 eV at +1, −0.10 eV at 0, −0.21 eV at −1, −0.04 eV at −2, +0.04 eV at −3 and +0.23 eV at −4. One more state was run in that cell, but at a charge of +4, not every run there finished and came to rest, so its energy is less sure. The results include those changes, while the structures and the relaxation that follows a capture are the first cell's. Any other charge takes the change of the nearest one that was repeated. Counting from the valence-band top, the first cell alone gave (+3/+2) at 0.76 eV; (+2/0) at 0.88 eV; (0/−1) at 2.32 eV; (−1/−4) at 2.39 eV. Not all of that is settled. A still larger cell might move (+3/+2), (+2/0), (0/−1), (−1/−4) and the formation energy by up to as much again, either way.", "The level (+2/0) takes more than one electron at once (negative U), and there the charge +1 lies 0.12 eV higher.", "At a charge of −1, with one unpaired electron and 92% of the atoms' spin on two O, it has 5 O at 2.28 to 2.44 Å, where Mo had 5 O at 1.67 to 2.18 Å, and lies 1.0 Å off the site, and one O atom has moved 2.5 Å off its site, and two O have formed a bond of 1.34 Å. At a charge of 0, with two unpaired electrons and 88% of the atoms' spin on two O, it has 6 O at 2.21 to 2.62 Å, where Mo had 5 O at 1.67 to 2.18 Å (of which 1 O is now 2.92 Å away), and lies 1.2 Å off the site, and one O atom has moved 2.5 Å off its site, and two O have formed a bond of 1.24 Å. At a charge of −4, it has 5 O at 2.36 to 2.53 Å, where Mo had 5 O at 1.67 to 2.18 Å, and lies 0.7 Å off the site, and one O atom has moved 1.8 Å away from the defect's site. At a charge of +2, with two unpaired electrons and 85% of the atoms' spin on four O, it has 5 O at 2.25 to 2.66 Å, where Mo had 5 O at 1.67 to 2.18 Å (of which 2 O are now 2.78 to 3.09 Å away), and lies 1.3 Å off the site, and one O atom has moved 2.3 Å away from the defect's site, and two O have formed a bond of 1.32 Å. At a charge of +3, with one unpaired electron and 72% of the atoms' spin on two O, it has 5 O at 2.10 to 2.40 Å, where Mo had 5 O at 1.67 to 2.18 Å (of which 2 O are now 2.72 to 2.92 Å away), and lies 1.3 Å off the site, and one O atom has moved 2.2 Å away from the defect's site, and two O have formed a bond of 1.32 Å.", "At a charge of −2 it or the atoms near it can rearrange, but the best such structure that was found misses being stable by 0.38 eV where it comes nearest: it has 5 O at 2.08 to 2.31 Å, where Mo had 5 O at 1.67 to 2.18 Å, and lies 0.7 Å off the site, and one O atom has moved 1.3 Å away from the defect's site.", "At a charge of −1 the defect can capture a hole from the valence-band top, which frees 2.21 eV. The atoms then move, by 4.2 amu^½ Å in mass-weighted distance, and give 1.05 eV to phonons, so the emission peaks at 1.17 eV. Of that relaxation, 0.20 eV is the correction for the cell's size, mostly for the ions' polarisation beyond it. The motion and its forces are only those within the cell. The two states' parabolas cross 0.33 eV up, which is the classical barrier to capture without light. Any error in HSE06's gap passes into these energies. With the atoms held, the captured hole's level lies near its band as the supercell's own run has that, which needn't be at the edge from which these energies count. So it may be mixed with that band's states, which would weaken the forces, and the phonons' energy, the Huang–Rhys factor and any emission's width aren't settled. In our tests of an earlier version of this method in GaN, emission peaks were 0.15 to 0.9 eV too low, or 4 to 26% of its gap.", "At a charge of +3 the last hole lies on the host, is repelled by the defect, and is bound by less than the valence-band top moves from r²SCAN to HSE06, so that charge isn't counted. The closed shell at a charge of −2 came out unstable beside a stable open one, from whose structure it may not have been started. So a lower form or spin of it may have been missed, and its energy and levels aren't settled. Whether a charge more positive than +2 is stable isn't known, since that turns on an energy that this method can't give.", "These numbers aren't settled, and are only for information. The charges that came out stable are +3, +2, 0, −1 and −4. With the Fermi level at the valence-band top, the formation energy came out at 2.07 eV at a charge of +4, 1.92 eV at +3 and 9.21 eV at −2. Counted from the valence-band top, the runs put the level (+3/+2) at 0.61 eV and the level (−1/−4) at 2.54 eV.", "O₂ is taken as no richer than at 1000 K and 1 bar, and all else is at 0 K.", "In such a compound of Mo, HSE06's gap may be too wide as well as too narrow, and the levels' depths err with it. The edges' error also passes into the formation energies of charged states, and of those with a shallow or localised carrier.", "At a charge of +2, some of the holes are in a bond between the host's own O atoms. In r²SCAN+rVV10 the lowest such bond that we found in the perfect crystal, calculated likewise, has its own level (+2/0) 0.48 eV above the valence-band top. To move two of the defect's holes into one far away would cost 0.58 eV at +2. The perfect crystal wasn't tried with several such bonds, which may attract each other, so a level at which a second one forms may still be the host's.", "The chemical potentials rest on energies at 0 K in r²SCAN+rVV10, by our DFT code, of the elements, the host and any competing phases, each relaxed within its symmetry and searched for lower magnetic states in small cells. Those phases were picked from lists of known and predicted crystals by earlier calculations and learned potentials' estimates, so one may have been missed. Unmeasured cells that seem to be only the host with a little of the guest weren't counted.", "By these energies, which may misrank them, this crystal lies at least 24 meV per atom above another form of its formula. Competing phases that are at least four fifths that formula were raised by as much for that part of their atoms, or that difference would count many times over.", "Between the charges +2 and 0 this Pb's Bader charge changes by only 0.02 e, so the carriers that make that difference probably lie mostly on the host's atoms.", "Between the charges 0 and −1 this Pb's Bader charge changes by only 0.02 e, so the carriers that make that difference probably lie mostly on the host's atoms.", "Between the charges −1 and −4 this Pb's Bader charge changes by only 0.01 e, so the carriers that make that difference probably lie mostly on the host's atoms."], "on HSE06": ["Our DFT code then relaxed the perfect cell and twelve of the defect's structures in HSE06, on the same lattice but without dispersion forces. The perfect cell's atoms moved by up to 0.05 Å, which gained 0.63 eV, and the defect's structures were given the same moves beforehand. The valence-band top and the gap of 3.52 eV are HSE06's by our DFT code for the crystal's own cell, whose atoms were relaxed likewise, but on a k-mesh and with its symmetry kept. That widened the gap by 0.27 eV.", "The study in r²SCAN has these doubts. At a charge of +3 the last hole lies on the host, is repelled by the defect, and is bound by less than the valence-band top moves from r²SCAN to HSE06, so that charge isn't counted. The closed shell at a charge of −2 came out unstable beside a stable open one, from whose structure it may not have been started. So a lower form or spin of it may have been missed, and its energy and levels aren't settled. Whether a charge more positive than +2 is stable isn't known, since that turns on an energy that this method can't give. But for a further hole, the hybrid started only from its structures and what those became in the other hybrid, so a level beside a charge of −2 isn't settled here either.", "A charge of +4 isn't counted, since in r²SCAN the last carrier at +3 lies on the host, and is repelled by the defect.", "At each structure's end our DFT code searched for a lower electronic state, with the net spin free. The atoms were held in that search, so it can miss a state that is lower only once they have moved. For the states that count it found none more than 0.03 eV lower.", "At a charge of +4 the defect was also relaxed from the structure and spin that it first had in DD-RSH-CAM, which gave no clearly lower state that it holds tightly. At a charge of +1 the defect was also relaxed from this hybrid's state at a charge of 0, with a further hole put on another O nearby, which gave the state that counts, whose gain on relaxing is from there. It takes the larger supercell's change at 0, whatever is said of its own charge.", "With r²SCAN+rVV10, VASP also relaxed the states that are stable or nearly so in a larger supercell, of 256 atoms whose images lie 15.6 Å apart, and corrected them likewise. That changed their energies by +0.26 eV at +3, +0.10 eV at +2, +0.04 eV at +1, −0.10 eV at 0, −0.21 eV at −1, −0.04 eV at −2, +0.04 eV at −3 and +0.23 eV at −4. One more state was run in that cell, but at a charge of +4, not every run there finished and came to rest, so its energy is less sure. HSE06 wasn't run in that cell, and its energies at those charges are given the same changes. A still larger cell might move a level by up to as much again, either way. Any other charge takes the change of the nearest one that was repeated.", "As the Fermi level rises through the gap, the defect's charge seems to go from +4 to +2, then 0, then −1, then −4. (+4/+2) isn't settled, and came out 0.75 eV above the valence-band top and 2.77 eV below the conduction-band bottom. It takes more than one electron at once (negative U), and there the charge +3 lies 0.28 eV higher. (+2/0) lies 1.09 eV above the valence-band top and 2.43 eV below the conduction-band bottom. It takes more than one electron at once (negative U), and there the charge +1 lies 0.16 eV higher. (0/−1) lies 2.40 eV above the valence-band top and 1.12 eV below the conduction-band bottom. (−1/−4) isn't settled, and came out 2.75 eV above the valence-band top and 0.77 eV below the conduction-band bottom. It takes more than one electron at once (negative U), and there the charge −2 lies 0.76 eV higher and −3 lies 0.65 eV higher.", "Counting from the valence-band top, the study from r²SCAN+rVV10's energies, in HSE06's gap of 3.25 eV on r²SCAN's structure, has (+3/+2) at 0.61 eV; (+2/0) at 0.77 eV; (0/−1) at 2.21 eV; (−1/−4) at 2.54 eV. Not all of that study's levels are settled.", "At a charge of −1, with one unpaired electron and 93% of the atoms' spin on two O, it has 5 O at 2.27 to 2.43 Å, where Mo had 5 O at 1.65 to 2.20 Å, and lies 1.0 Å off the site, and one O atom has moved 2.5 Å off its site, and two O have formed a bond of 1.30 Å. At a charge of 0, with two unpaired electrons and 91% of the atoms' spin on two O, it has 6 O at 2.19 to 2.61 Å, where Mo had 5 O at 1.65 to 2.20 Å (of which 1 O is now 2.92 Å away), and lies 1.3 Å off the site, and one O atom has moved 2.5 Å off its site, and two O have formed a bond of 1.20 Å. At a charge of −4, it has 5 O at 2.37 to 2.57 Å, where Mo had 5 O at 1.65 to 2.20 Å, and lies 0.8 Å off the site, and one O atom has moved 1.8 Å away from the defect's site. At a charge of +2, with two unpaired electrons and 90% of the atoms' spin on four O, it has 5 O at 2.23 to 2.68 Å, where Mo had 5 O at 1.65 to 2.20 Å (of which 2 O are now 2.88 to 3.10 Å away), and lies 1.4 Å off the site, and one O atom has moved 2.4 Å away from the defect's site, and two O have formed a bond of 1.28 Å. At a charge of +4, with two unpaired electrons and 91% of the atoms' spin on four O, it has 5 O at 2.04 to 2.25 Å, where Mo had 5 O at 1.65 to 2.20 Å (of which 2 O are now 2.89 to 2.92 Å away), and lies 1.6 Å off the site, and one O atom has moved 2.3 Å away from the defect's site, and two O have formed a bond of 1.26 Å.", "At a charge of −2 it can rearrange, but the best such structure that was found misses being stable by 0.76 eV where it comes nearest: it has 5 O at 2.04 to 2.33 Å, where Mo had 5 O at 1.65 to 2.20 Å, and lies 0.8 Å off the site, and one O atom has moved 1.2 Å away from the defect's site.", "The defect's own relaxation in HSE06 gained 0.91 eV at +4, 0.23 eV at +3, 0.21 eV at +2, 1.89 eV at +1, 0.04 eV at 0, 0.03 eV at −1, 0.06 eV at −2, 0.09 eV at −3 and 0.13 eV at −4.", "The following capture's numbers are only for information, and aren't settled, since one of its two states isn't counted as stable. At a charge of +2 the defect can capture an electron from the conduction-band bottom, which frees 2.26 eV. Its luminescence isn't settled, since with the atoms held the charge of +1 didn't stay on the defect, so these numbers are only for information. The atoms then rearrange, by 20.8 amu^½ Å in mass-weighted distance, and give 1.89 eV to phonons, so the emission peaks at 0.37 eV. Of that relaxation, 0.06 eV is the correction for the cell's size, mostly for the ions' polarisation beyond it. The motion and its forces are only those within the cell. An atom moves by 1.5 Å or more, even to the nearest copy of the final structure. Any error in HSE06's gap passes into these energies. So this capture's relaxation may include a step from one well to another, which one pair of parabolas doesn't describe, and no phonon energy, Huang–Rhys factor, barrier or width is given. This capture is at the level (+2/+1), 1.26 eV above the valence-band top and 2.26 eV below the conduction-band bottom. That isn't among the levels above, since the state at a charge of +1 misses being stable by 0.16 eV where it comes nearest. In that state, with three unpaired electrons and 86% of the atoms' spin on three O, it has 5 O at 2.24 to 2.69 Å, where Mo had 5 O at 1.65 to 2.20 Å (of which 2 O are now 2.77 to 2.99 Å away), and lies 1.4 Å off the site, and one O atom has moved 2.4 Å off its site, and two O have formed a bond of 1.20 Å.", "In such a compound of Mo, HSE06's gap may be too wide as well as too narrow, and the levels' depths err with it.", "The search can miss holes that are trapped on separate anions, and the hybrid was given a further start for them only where its notes say so, on one choice of atoms. So a state with several holes may lie lower than any here, by some tenths of an eV or more, which would move or add levels on the valence band's side.", "At a charge of +2, some of the holes are in a bond between the host's own O atoms. In HSE06 the lowest such bond that we found in the perfect crystal, calculated likewise, has its own level (+2/0) 0.63 eV above the valence-band top. To move two of the defect's holes into one far away would cost 0.92 eV at +2. The perfect crystal wasn't tried with several such bonds, which may attract each other, so a level at which a second one forms may still be the host's.", "A further hole began with its spin parallel to the others. "], "on DD-RSH-CAM": ["Our DFT code then relaxed the perfect cell and twelve of the defect's structures in DD-RSH-CAM, on the same lattice but without dispersion forces. The perfect cell's atoms moved by up to 0.10 Å, which gained 2.70 eV, and the defect's structures were given the same moves beforehand. The valence-band top and the gap of 4.65 eV are DD-RSH-CAM's by our DFT code for the crystal's own cell, whose atoms were relaxed likewise, but on a k-mesh and with its symmetry kept. That widened the gap by 0.53 eV. DD-RSH-CAM's share of exact exchange falls from 100% at short range to 20% at long range, which is the inverse of the crystal's electronic permittivity, and is half way between at 0.3 Å. Where a band edge is made of d levels whose shell isn't full, DD-RSH-CAM's gap can be far too wide: by 1 to 3 eV in the monoxides from MnO to NiO (Liu et al., 2020, J. Phys.: Condens. Matter 32, 015502). In our tests it is 0.7 eV too wide in TiO₂, whose shell is empty, and in LiCoO₂, whose cobalt has no moment, it is 6.5 eV where HSE06 gives 4.2.", "The study in r²SCAN has these doubts. At a charge of +3 the last hole lies on the host, is repelled by the defect, and is bound by less than the valence-band top moves from r²SCAN to HSE06, so that charge isn't counted. The closed shell at a charge of −2 came out unstable beside a stable open one, from whose structure it may not have been started. So a lower form or spin of it may have been missed, and its energy and levels aren't settled. Whether a charge more positive than +2 is stable isn't known, since that turns on an energy that this method can't give. But for a further hole, the hybrid started only from its structures and what those became in the other hybrid, so a level beside a charge of −2 isn't settled here either.", "A charge of +4 isn't counted, since its last carriers may belong to the host, and stay near the defect only in so small a cell. But it may be a real state of the defect.", "At each structure's end our DFT code searched for a lower electronic state, with the net spin free. The atoms were held in that search, so it can miss a state that is lower only once they have moved. For the states that count it found none more than 0.03 eV lower.", "At a charge of +4 the defect was also relaxed from the structure and spin that it first had in HSE06, which gave no clearly lower state that it holds tightly. At a charge of +1 the defect was also relaxed from this hybrid's state at a charge of 0, with a further hole put on another O nearby, which gave the state that counts, whose gain on relaxing is from there. It takes the larger supercell's change at 0, whatever is said of its own charge.", "With r²SCAN+rVV10, VASP also relaxed the states that are stable or nearly so in a larger supercell, of 256 atoms whose images lie 15.6 Å apart, and corrected them likewise. That changed their energies by +0.26 eV at +3, +0.10 eV at +2, +0.04 eV at +1, −0.10 eV at 0, −0.21 eV at −1, −0.04 eV at −2, +0.04 eV at −3 and +0.23 eV at −4. One more state was run in that cell, but at a charge of +4, not every run there finished and came to rest, so its energy is less sure. DD-RSH-CAM wasn't run in that cell, and its energies at those charges are given the same changes. A still larger cell might move a level by up to as much again, either way. Any other charge takes the change of the nearest one that was repeated.", "As the Fermi level rises through the gap, the defect's charge seems to go from +4 to +2, then +1, then 0, then −1, then −4. (+4/+2) isn't settled, and came out 1.45 eV above the valence-band top and 3.21 eV below the conduction-band bottom. It takes more than one electron at once (negative U), and there the charge +3 lies 0.42 eV higher. (+2/+1) lies 1.87 eV above the valence-band top and 2.79 eV below the conduction-band bottom. (+1/0) lies 1.93 eV above the valence-band top and 2.72 eV below the conduction-band bottom. (0/−1) lies 3.32 eV above the valence-band top and 1.33 eV below the conduction-band bottom. (−1/−4) isn't settled, and came out 3.61 eV above the valence-band top and 1.04 eV below the conduction-band bottom. It takes more than one electron at once (negative U), and there the charge −2 lies 1.13 eV higher and −3 lies 0.95 eV higher.", "Counting from the valence-band top, the study from r²SCAN+rVV10's energies, in HSE06's gap of 3.2 eV, has (+3/+2) at 0.61 eV; (+2/0) at 0.77 eV; (0/−1) at 2.21 eV; (−1/−4) at 2.54 eV. That puts (+3/+2) 2.64 eV, (+2/0) 2.47 eV, (0/−1) 1.03 eV and (−1/−4) 0.71 eV below HSE06's conduction-band bottom. Not all of that study's levels are settled.", "At a charge of −1, with one unpaired electron and 94% of the atoms' spin on two O, it has 5 O at 2.26 to 2.45 Å, where Mo had 5 O at 1.64 to 2.22 Å, and lies 1.0 Å off the site, and one O atom has moved 2.5 Å off its site, and two O have formed a bond of 1.28 Å. At a charge of 0, with two unpaired electrons and 93% of the atoms' spin on two O, it has 6 O at 2.17 to 2.64 Å, where Mo had 5 O at 1.64 to 2.22 Å (of which 1 O is now 2.91 Å away), and lies 1.3 Å off the site, and one O atom has moved 2.4 Å off its site, and two O have formed a bond of 1.17 Å. At a charge of −4, it has 5 O at 2.34 to 2.63 Å, where Mo had 5 O at 1.64 to 2.22 Å, and lies 0.7 Å off the site, and one O atom has moved 1.8 Å away from the defect's site. At a charge of +1, with three unpaired electrons and 87% of the atoms' spin on three O, it has 4 O at 2.22 to 2.64 Å, where Mo had 5 O at 1.64 to 2.22 Å (of which 2 O are now 2.80 to 2.98 Å away), and lies 1.5 Å off the site, and one O atom has moved 2.4 Å off its site, and two O have formed a bond of 1.18 Å. At a charge of +2, with two unpaired electrons and 91% of the atoms' spin on four O, it has 4 O at 2.22 to 2.52 Å, where Mo had 5 O at 1.64 to 2.22 Å (of which 2 O are now 2.95 to 3.14 Å away), and lies 1.4 Å off the site, and one O atom has moved 2.4 Å away from the defect's site, and two O have formed a bond of 1.25 Å.", "The defect's own relaxation in DD-RSH-CAM gained 1.67 eV at +4, 0.76 eV at +3, 0.56 eV at +2, 2.72 eV at +1, 0.09 eV at 0, 0.07 eV at −1, 0.18 eV at −2, 0.30 eV at −3 and 0.46 eV at −4.", "At a charge of +1 the defect can capture an electron from the conduction-band bottom, which frees 2.72 eV. The atoms then move, by 5.7 amu^½ Å in mass-weighted distance, and give 1.42 eV to phonons, so the emission peaks at 1.30 eV. Of that relaxation, 0.22 eV is the correction for the cell's size, mostly for the ions' polarisation beyond it. The motion and its forces are only those within the cell. By the forces that set off that motion, the phonons' mean energy is 59 meV. That makes the band 0.68 eV wide at half its height in the cold, and 0.75 eV at 300 K. The two states' parabolas cross 0.30 eV up, which is the classical barrier to capture without light. Any error in DD-RSH-CAM's gap passes into these energies. Stiff modes rule the phonons' mean energy, and far softer ones the atoms' motion, so that Huang–Rhys factor can't be trusted. This hybrid's light, as it's calculated here, wasn't checked against measurement.", "The charge +1 is stable by only 0.03 eV, which is within this method's error, so it may not be stable at all.", "The search can miss holes that are trapped on separate anions, and the hybrid was given a further start for them only where its notes say so, on one choice of atoms. So a state with several holes may lie lower than any here, by some tenths of an eV or more, which would move or add levels on the valence band's side.", "At a charge of +2, some of the holes are in a bond between the host's own O atoms. In DD-RSH-CAM the lowest such bond that we found in the perfect crystal, calculated likewise, has its own level (+2/0) 1.33 eV above the valence-band top. To move two of the defect's holes into one far away would cost 1.13 eV at +2. The perfect crystal wasn't tried with several such bonds, which may attract each other, so a level at which a second one forms may still be the host's.", "A further hole began with its spin parallel to the others. "]}, "run_times": ["HSE06 single point, with a search for lower states, in our DFT code, 2 runs (128 atoms): 554 to 2,603 s each on 16 vCPUs (AMD EPYC, Intel Xeon).", "HSE06 relaxation, with a search for lower states, in our DFT code, 14 runs (128 atoms): 529 to 7,483 s each on 16 vCPUs (AMD EPYC, Intel Xeon).", "HSE06 band edges of the host in our DFT code (16 atoms): 18 s on 16 vCPUs (AMD EPYC).", "HSE06 relaxation of the host's own cell in our DFT code (16 atoms): 95 s on 8 vCPUs (AMD EPYC).", "HSE06 band edges of the host in our DFT code (16 atoms): 56 s on 8 vCPUs (AMD EPYC).", "DD-RSH-CAM single point, with a search for lower states, in our DFT code, 2 runs (128 atoms): 939 to 2,291 s each on 16 vCPUs (AMD EPYC, Intel Xeon).", "DD-RSH-CAM relaxation, with a search for lower states, in our DFT code, 13 runs (128 atoms): 941 to 11,635 s each on 16 vCPUs (AMD EPYC, Intel Xeon).", "DD-RSH-CAM band edges of the host in our DFT code (16 atoms): 22 s on 16 vCPUs (AMD EPYC).", "DD-RSH-CAM relaxation of the host's own cell in our DFT code (16 atoms): 188 s on 8 vCPUs (Intel Xeon).", "DD-RSH-CAM band edges of the host in our DFT code (16 atoms): 86 s on 8 vCPUs (AMD EPYC).", "HSE06 single point of a reference in our DFT code, 2 runs (1 atoms): 18 to 21 s each on 8 vCPUs (AMD EPYC).", "r²SCAN+rVV10 single point, with a search for lower states, in our DFT code, 6 runs (128 atoms): 67 to 550 s each on 16 vCPUs (AMD EPYC, Intel Xeon).", "r²SCAN+rVV10 single point of a reference in our DFT code, 2 runs (1 atoms): 4 to 6 s each on 8 vCPUs (Intel Xeon).", "G₀W₀ of the host in our DFT code (16 atoms): 38 s on 16 vCPUs (Intel Xeon).", "G₀W₀ of a doped supercell in our DFT code, 2 runs (128 atoms): 151 to 390 s each on 16 vCPUs (AMD EPYC, Intel Xeon)."]}